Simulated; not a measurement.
{"formula": "PBr7", "space_group": "Pnma", "property": "surface energy and band edges", "of": {"face": "(1 1 1)", "termination": "half a plane of Br, with Br at 0.59 Å, half a plane of Br at 1.31 Å, Br at 1.45 Å, Br at 1.67 Å, P at 2.09 Å, Br at 2.20 Å, half a plane of Br at 2.68 Å, Br at 3.02 Å, PBr at 3.60 Å, 2 Br at 3.82 Å, half a plane of Br at 3.94 Å and Br at 4.27 Å beneath it as cut"}, "method": {"name": "r²SCAN+rVV10 on a slab", "program": "dft"}, "notes": ["The cut isn't flat, but goes round some atoms.", "The cut breaks 2.1 Br–Br (3.07 Å) bonds per nm², for the two new faces together.", "The slab is bare and stoichiometric. A learned potential (PET-OMat) chose its cut and starting positions, from which r²SCAN+rVV10 relaxed it, with its middle held.", "The remaining notes are on the crystal's structure and ground state.", "The gap of a halide in r²SCAN+rVV10 is typically 25 to 35% too narrow, by our tests."], "caution": "Some of these results are doubtful; see the notes after them.", "structure": {"cell": {"a": 9.432, "b": 7.595, "c": 14.328}, "sites": [["P", "4c", 0.1124, 0.25, 0.153], ["Br", "4c", 0.0708, 0.25, 0.3017], ["Br", "4c", 0.065, 0.25, 0.5232], ["Br", "4c", 0.0848, 0.25, 0.7985], ["Br", "4c", 0.3121, 0.25, 0.8766], ["Br", "4c", 0.4137, 0.25, 0.4223], ["Br", "8d", 0.2369, 0.0226, 0.1133]], "relaxed_in": "r²SCAN+rVV10", "starting_structure": "a measured one from the Crystallography Open Database", "slab": {"atoms": 64, "thickness_A": 10.9, "surface_cell": {"a": 12.11, "b": 16.22, "gamma": 72.9}}}, "values": {"surface_energy_J_per_m2": null, "ionisation_energy_eV": null, "electron_affinity_eV": null}, "ground_state": {"method": "r²SCAN+rVV10", "program": "dft", "energy_above_hull_meV_per_atom": 0, "magnetic_order": "none"}, "notes_on_the_results": {"notes": ["More than 3.5 Å below the face, neighbouring atoms move 0.6 Å against each other as the slab relaxes, so it may no longer be a piece of this crystal. So its figures are unreliable, and none is given as a value.", "The remaining notes are on the crystal's structure and ground state.", "Its volume ends 6% smaller than in the measured structure from which it began. The calculation leaves out thermal and zero-point expansion."], "on_the_method": {"known_error": "None applies, since it gives no value."}}, "run_times": {"this_property": ["The learned potential PET-OMat, first guess at the structure, which DFT may not use (32 atoms): 16 s on 4 vCPUs (AMD EPYC).", "The learned potential PET-OMat, screening and relaxations of candidate slabs, 3 runs (at most 128 atoms): from 2.4 min (1 face) to 13 min (14 faces) on 16 vCPUs, summing to 19 min.", "r²SCAN+rVV10 relaxation in a fixed cell, 11 runs (cell with vacuum): from 38 s (96 atoms, 2 k-points, 8 steps) to 2.9 min (64 atoms, 2 k-points, 26 steps) on 16 vCPUs (AMD EPYC), summing to 16 min.", "r²SCAN+rVV10 single point, 20 runs: from 8 s (32 atoms, 20 k-points) to 59 s (96 atoms, 6 k-points, cell with vacuum) on 16 vCPUs, summing to 9.7 min.", "r²SCAN+rVV10 single point with band energies, 6 runs: from 9 s (32 atoms, 12 k-points, bands at 1 k-point) to 3.1 min (96 atoms, 4 k-points, bands at 12 k-points, cell with vacuum) on 16 vCPUs, summing to 11 min.", "r²SCAN+rVV10 single point with band energies (32 atoms, 8 k-points, bands at 1 k-point): 19 s on 4 vCPUs (AMD EPYC).", "HSE06 single point with band energies (32 atoms, 4 k-points, bands at 2 k-points): 21 s on 32 vCPUs (AMD EPYC).", "HSE06 single point, 5 runs (64 atoms, cell with vacuum): from 58 s (1 k-point) to 92 s (2 k-points) on 16 vCPUs (AMD EPYC), summing to 6.2 min.", "Together these used 17 vCPU-hours.", "These runs were for 6 cuts of its faces together."]}}